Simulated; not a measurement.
{"formula": "Zn2OSe", "space_group": "I-42d", "property": "electric field gradients and quadrupole couplings", "method": {"name": "r²SCAN", "program": "dft", "known_error": "In our tests on 74 crystals, 83 quadrupole couplings of various elements lay typically 10% from the measured ones, and within 25% four times in five, though small ones can be far off."}, "notes": ["The gradients are for atoms at rest. Vzz is the tensor's principal value of largest size. A coupling is the size of eQVzz/h, for the isotope's tabulated quadrupole moment Q (Stone, IAEA, INDC(NDS)-0833, 2021).", "The remaining notes are on the crystal's structure and ground state.", "The gap of an oxide of Zn, Cd, In or tetravalent Sn in r²SCAN is often half the real one."], "structure": {"cell": {"a": 5.092, "c": 10.129}, "sites": [["Zn", "8d", 0.176, 0.25, 0.125], ["O", "4a", 0, 0, 0], ["Se", "4b", 0, 0, 0.5]], "relaxed_in": "r²SCAN", "starting_structure": "a calculated one from the Alexandria database"}, "values": {"sites": {"Zn": {"Vzz_1e21_V_per_m2": -3.87, "asymmetry": 0.38, "Vzz_axis": "at 27° to its shortest bond (to O)", "isotope": "67Zn", "quadrupole_coupling_size_MHz": 11.4, "highest_NQR_line_MHz": 3.34}, "O": {"Vzz_1e21_V_per_m2": 2.66, "asymmetry": 0.0, "isotope": "17O", "quadrupole_coupling_size_MHz": 1.65, "highest_NQR_line_MHz": 0.494}, "Se": {"Vzz_1e21_V_per_m2": -7.03, "asymmetry": 0.0}}}, "ground_state": {"method": "r²SCAN", "program": "dft", "energy_above_hull_meV_per_atom": 102, "magnetic_order": "none"}, "run_times": {"this_property": ["r²SCAN single point with electric field gradients (8 atoms, 288 k-points): 10 s on 4 vCPUs (AMD EPYC)."]}}